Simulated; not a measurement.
{"material": "amorphous SiO₂/largely crystalline HfO₂ with an oxide layer of 75% Ti and 25% W", "family": "dipole layers between amorphous silica and largely crystalline hafnia", "design": {"dopant": "W", "codopant": "Ti", "share": 75}, "added_cations_1e14_per_cm2": {"Ti": 5.44, "W": 1.81}, "method": "Learned potentials made this structure. NEP89 quenched the two films, and PET-MAD relaxed them, and then, with every mass set to 25 u, melted the middle of the stack at 5000 K, held it at 3200 K for 4.5 ps, cooled it to 1400 K in 9 ps and then to 100 K, and relaxed it. r²SCAN at 500 eV (PAW, Γ point, dipole correction) then relaxed it for up to 12 steps, towards 0.12 eV/Å. Atoms tagged 0 stayed where the potentials put them, and those tagged 2 moved as one body. The undoped stacks' and crystalline oxides' values were calculated beforehand in the DFT code, with the same PAW files. A threshold shift is the vacuum step of a blank, which is the same stack with a layer of HfO₂, less this stack's.", "check_against_measurements": "This method missed its check: for six elements, differences between mean shifts were 0.32 V off, where 0.25 was allowed and predicting no change gives 0.44. That supports a large change's direction, and not its size. The other quantities are unchecked. Measured with Ti alone, in other stacks: about +0.25 V for 1 nm of its oxide (Maeng et al., Applied Physics Letters 96, 082905, 2010). No measured shift was compared for W.", "limits": "There is no silicon channel, gate metal or fixed charge, and the layer was put at the interface by hand. The potentials have no explicit long-range electrostatics. PET-MAD's energies favour large dipoles more than r²SCAN's do, so it probably exaggerates differences between layers. The slab's free faces can set its gap. The melt's height is fixed by an assumed volume for each oxide, which the added thickness mostly repeats.", "note": "This is one small glass. Its step scatters from glass to glass by 0.6 to 1.2 V, depending on the layer, so only the mean of many is a prediction. A state's shares are as the DFT code divides it among the atoms, and another division would give other shares.", "zero_of_the_shifts": "The blank only adds HfO₂ to HfO₂, which should shift nothing, yet its vacuum step lies 0.26 ± 0.05 V from that of the stack with no layer, for an unknown cause. So the zero of these shifts is unsure by about that much, and those from the blank were mostly more negative than the measured ones. This layer's mean shift is negative from the blank and positive from the stack with no layer, so the calculation doesn't show which way it moves a threshold.", "threshold_shift_of_all_cells_V": {"mean": -0.244, "standard_error": 0.078, "cells": 125, "mean_from_the_stack_with_no_layer": 0.011}, "r2SCAN": {"vacuum_step_hafnia_less_silica_eV": -0.906, "slab_gap_eV": 3.109, "highest_filled_state_shares": {"O": 0.95, "Si": 0.0, "Hf": 0.05, "Ti": 0.0, "W": 0.0}, "lowest_empty_state_shares": {"O": 0.24, "Si": 0.0, "Hf": 0.01, "Ti": 0.57, "W": 0.17}, "threshold_shift_V": -0.511, "largest_force_left_eV_per_angstrom": 0.057, "dopants": {"Ti": {"effective_coordination_number": 4.42, "oxygen_bond_angstrom": 1.876, "share_of_its_oxygens_on_Si": 0.25, "share_of_its_oxygens_on_Hf": 0.5}, "W": {"effective_coordination_number": 4.16, "oxygen_bond_angstrom": 1.804, "share_of_its_oxygens_on_Si": 0.22, "share_of_its_oxygens_on_Hf": 0.22}}, "Si_O_Si_bridges": 44, "oxygens_on_one_Si": 8, "O_O_bonds": 0}, "structure_from_the_learned_potentials": {"cell_angstrom": [10.5, 10.5, 30.0], "elements": "O O O O O O Si O O O O O Si Si O O Si O O Si O O Si Si O O O Si O Si Si O O O O O Si O O O Si O O Si Si Si O Si Si Si Si Si O O Si Si O O O O O Si O O Si O O O O O O O Hf O Hf Hf O Hf Hf Hf O Hf O O O O O O O Hf Hf O Hf Hf O O O O Hf O O O Hf O O O O Hf O O O O O Hf O O O Hf Hf Hf O Hf O O O Hf Hf O O O O O O O O O O Hf Hf O O O Hf O O O O Ti O O O O O Ti Ti O O O O Ti W O Ti O O O O O Ti W", "tags": "11011101000011110100001111110101011001101010001011111001111110011000000121112121222212212121211121221121211211122111211112222122112212222121112211111111111111111111111111", "positions_angstrom": [[9.479, 2.334, 12.185], [2.768, 10.411, 12.829], [5.738, 10.232, 6.595], [2.916, 2.473, 15.765], [2.472, 5.083, 13.072], [4.436, 0.772, 11.032], [6.43, 6.566, 7.824], [0.142, 5.998, 12.047], [1.25, 0.537, 7.708], [0.655, 1.933, 5.588], [3.642, 8.702, 7.034], [6.142, 5.999, 9.345], [5.838, 2.774, 13.596], [5.008, 6.616, 10.295], [10.078, 1.286, 9.355], [5.75, 7.653, 11.273], [0.728, 7.141, 8.224], [2.275, 1.886, 9.735], [9.621, 7.134, 5.678], [8.644, 1.46, 8.563], [10.139, 5.967, 7.982], [3.02, 0.403, 5.915], [4.059, 5.324, 12.738], [9.247, 9.856, 12.055], [6.974, 7.751, 13.632], [8.153, 0.269, 11.285], [8.238, 5.82, 14.776], [0.886, 5.322, 13.297], [0.461, 9.756, 5.483], [5.591, 7.912, 12.857], [0.999, 1.764, 8.745], [4.236, 5.466, 11.133], [2.16, 6.698, 7.572], [0.8, 7.286, 9.825], [6.918, 2.522, 12.372], [4.944, 6.432, 7.109], [1.363, 0.512, 6.092], [7.9, 2.325, 9.806], [9.409, 8.324, 11.475], [7.773, 0.113, 8.337], [3.317, 0.617, 9.866], [8.379, 9.39, 6.166], [6.404, 2.874, 15.113], [7.14, 9.61, 7.223], [4.124, 10.233, 6.973], [3.674, 7.267, 7.744], [4.812, 1.513, 13.51], [10.28, 2.947, 6.573], [0.276, 7.44, 11.33], [7.574, 7.274, 15.072], [1.709, 9.759, 11.803], [8.086, 1.91, 11.4], [1.37, 1.853, 13.66], [0.056, 8.493, 7.629], [9.87, 8.713, 6.176], [4.345, 0.29, 12.598], [0.264, 10.464, 11.884], [1.482, 8.191, 12.139], [4.974, 4.128, 13.284], [6.278, 7.221, 16.081], [0.81, 6.305, 14.652], [9.252, 5.818, 6.626], [8.962, 2.128, 7.111], [4.511, 6.77, 13.366], [10.347, 2.435, 13.555], [9.746, 4.379, 5.982], [3.961, 7.389, 9.339], [6.796, 8.162, 7.887], [7.65, 5.815, 7.031], [4.055, 0.388, 8.466], [0.745, 3.134, 7.888], [2.36, 9.878, 10.317], [5.194, 6.633, 22.987], [8.677, 1.631, 20.807], [5.39, 0.381, 18.846], [8.696, 5.718, 19.263], [5.193, 2.749, 24.46], [6.99, 8.319, 20.41], [3.443, 4.045, 24.09], [1.684, 0.522, 19.085], [1.694, 2.75, 24.463], [6.945, 9.296, 24.088], [10.444, 0.266, 22.702], [6.943, 2.795, 22.506], [7.066, 9.738, 18.878], [5.196, 8.001, 24.458], [5.193, 10.442, 24.512], [1.62, 6.744, 17.46], [3.442, 2.794, 22.506], [1.494, 5.676, 19.324], [3.444, 9.296, 24.088], [8.742, 9.448, 20.646], [6.941, 4.045, 24.09], [10.372, 3.084, 20.446], [5.128, 1.697, 20.595], [5.199, 4.215, 20.519], [3.444, 0.267, 22.698], [7.107, 1.81, 18.682], [8.692, 6.632, 22.988], [10.447, 8.046, 22.502], [8.941, 0.475, 16.926], [3.454, 10.099, 18.841], [10.444, 9.293, 24.089], [1.631, 1.656, 20.802], [3.445, 5.518, 22.701], [1.664, 4.21, 20.78], [1.806, 9.481, 20.584], [1.693, 6.631, 22.986], [2.84, 2.326, 18.651], [1.926, 6.958, 20.786], [8.634, 4.183, 20.712], [8.694, 8.0, 24.459], [8.693, 10.442, 24.517], [6.951, 3.018, 20.364], [10.491, 4.066, 13.761], [5.389, 9.794, 17.022], [10.444, 2.793, 22.508], [8.734, 0.36, 19.078], [0.017, 8.48, 20.458], [3.395, 3.196, 20.423], [10.378, 7.003, 19.201], [5.195, 1.382, 22.988], [3.445, 8.045, 22.504], [1.693, 5.191, 24.513], [5.193, 5.191, 24.515], [5.336, 5.651, 19.064], [1.693, 1.382, 22.99], [8.695, 2.751, 24.463], [9.063, 5.94, 17.237], [4.266, 7.452, 18.441], [8.69, 5.191, 24.516], [6.942, 5.518, 22.7], [9.682, 1.754, 14.885], [6.947, 8.046, 22.503], [1.693, 8.0, 24.457], [6.946, 0.27, 22.7], [1.694, 10.441, 24.516], [3.586, 8.45, 20.327], [10.442, 4.045, 24.092], [0.664, 9.938, 15.019], [5.263, 9.498, 20.551], [5.128, 6.902, 20.811], [8.696, 1.383, 22.991], [10.441, 5.518, 22.702], [10.419, 4.509, 19.005], [5.024, 1.999, 17.403], [6.978, 6.922, 18.94], [9.344, 10.037, 15.32], [3.072, 4.992, 15.985], [8.791, 9.991, 13.587], [0.341, 3.759, 16.381], [1.215, 1.022, 16.932], [8.416, 3.343, 16.718], [10.003, 2.234, 16.824], [3.62, 3.263, 17.184], [10.248, 1.92, 18.754], [5.137, 9.45, 12.994], [8.637, 8.38, 15.634], [5.224, 4.444, 17.137], [4.934, 8.177, 16.829], [1.95, 0.849, 15.229], [3.415, 7.802, 15.642], [9.29, 4.851, 15.967], [8.585, 6.912, 20.932], [7.034, 4.383, 18.766], [3.347, 10.399, 15.353], [3.325, 4.792, 18.833], [0.021, 9.849, 18.883], [6.497, 3.121, 16.996], [2.233, 6.491, 15.858]]}, "structure_after_r2SCAN": {"cell_angstrom": [10.5, 10.5, 30.0], "elements": "O O O O O O Si O O O O O Si Si O O Si O O Si O O Si Si O O O Si O Si Si O O O O O Si O O O Si O O Si Si Si O Si Si Si Si Si O O Si Si O O O O O Si O O Si O O O O O O O Hf O Hf Hf O Hf Hf Hf O Hf O O O O O O O Hf Hf O Hf Hf O O O O Hf O O O Hf O O O O Hf O O O O O Hf O O O Hf Hf Hf O Hf O O O Hf Hf O O O O O O O O O O Hf Hf O O O Hf O O O O Ti O O O O O Ti Ti O O O O Ti W O Ti O O O O O Ti W", "tags": "11011101000011110100001111110101011001101010001011111001111110011000000121112121222212212121211121221121211211122111211112222122112212222121112211111111111111111111111111", "positions_angstrom": [[9.437, 2.356, 12.165], [2.718, 10.42, 12.812], [5.738, 10.232, 6.595], [2.784, 2.614, 15.747], [2.441, 5.049, 12.986], [4.422, 0.754, 11.036], [6.43, 6.566, 7.824], [0.11, 5.993, 11.981], [1.25, 0.537, 7.708], [0.655, 1.933, 5.588], [3.642, 8.702, 7.034], [6.142, 5.999, 9.345], [5.794, 2.762, 13.579], [5.005, 6.613, 10.294], [10.078, 1.285, 9.347], [5.724, 7.65, 11.283], [0.728, 7.141, 8.224], [2.274, 1.88, 9.732], [9.621, 7.134, 5.678], [8.644, 1.46, 8.563], [10.139, 5.967, 7.982], [3.02, 0.403, 5.915], [4.029, 5.304, 12.707], [9.22, 9.869, 12.045], [6.929, 7.801, 13.63], [8.125, 0.275, 11.264], [8.208, 5.886, 14.733], [0.874, 5.349, 13.236], [0.461, 9.756, 5.483], [5.536, 7.905, 12.864], [0.999, 1.764, 8.745], [4.24, 5.448, 11.107], [2.16, 6.698, 7.572], [0.786, 7.314, 9.815], [6.876, 2.501, 12.36], [4.944, 6.432, 7.109], [1.363, 0.512, 6.092], [7.894, 2.336, 9.789], [9.37, 8.33, 11.476], [7.773, 0.113, 8.337], [3.31, 0.605, 9.868], [8.379, 9.39, 6.166], [6.354, 2.892, 15.094], [7.14, 9.61, 7.223], [4.124, 10.233, 6.973], [3.674, 7.267, 7.744], [4.773, 1.5, 13.513], [10.28, 2.947, 6.573], [0.237, 7.452, 11.312], [7.533, 7.332, 15.068], [1.676, 9.759, 11.781], [8.05, 1.912, 11.386], [1.327, 1.88, 13.594], [0.056, 8.493, 7.629], [9.87, 8.713, 6.176], [4.296, 0.281, 12.603], [0.235, 10.466, 11.844], [1.443, 8.196, 12.129], [4.935, 4.106, 13.252], [6.237, 7.296, 16.073], [0.832, 6.407, 14.521], [9.252, 5.818, 6.626], [8.962, 2.128, 7.111], [4.467, 6.745, 13.361], [10.315, 2.49, 13.522], [9.746, 4.379, 5.982], [3.961, 7.389, 9.339], [6.796, 8.162, 7.887], [7.65, 5.815, 7.031], [4.055, 0.388, 8.466], [0.745, 3.134, 7.888], [2.344, 9.868, 10.3], [5.096, 6.783, 22.95], [8.579, 1.774, 20.772], [5.294, 0.494, 18.817], [8.6, 5.848, 19.24], [5.096, 2.899, 24.423], [6.9, 8.454, 20.379], [3.346, 4.195, 24.053], [1.591, 0.651, 19.062], [1.596, 2.899, 24.425], [6.848, 9.446, 24.05], [10.346, 0.416, 22.664], [6.846, 2.945, 22.468], [6.976, 9.861, 18.853], [5.099, 8.151, 24.421], [5.096, 10.591, 24.475], [1.508, 6.819, 17.362], [3.344, 2.944, 22.468], [1.399, 5.813, 19.266], [3.346, 9.445, 24.05], [8.653, 9.588, 20.618], [6.844, 4.195, 24.053], [10.282, 3.23, 20.41], [5.034, 1.837, 20.56], [5.101, 4.356, 20.488], [3.346, 0.417, 22.661], [7.012, 1.928, 18.65], [8.594, 6.781, 22.951], [10.35, 8.196, 22.464], [8.866, 0.578, 16.891], [3.356, 10.229, 18.806], [10.347, 9.443, 24.052], [1.535, 1.806, 20.766], [3.348, 5.668, 22.664], [1.573, 4.364, 20.733], [1.716, 9.626, 20.564], [1.596, 6.781, 22.948], [2.735, 2.466, 18.614], [1.834, 7.101, 20.728], [8.542, 4.323, 20.688], [8.597, 8.15, 24.422], [8.596, 10.592, 24.48], [6.856, 3.149, 20.33], [10.479, 4.109, 13.72], [5.309, 9.911, 16.995], [10.347, 2.943, 22.471], [8.642, 0.482, 19.059], [-0.071, 8.607, 20.418], [3.298, 3.338, 20.389], [10.289, 7.133, 19.15], [5.098, 1.532, 22.95], [3.348, 8.194, 22.466], [1.596, 5.341, 24.476], [5.096, 5.341, 24.477], [5.242, 5.775, 19.035], [1.596, 1.531, 22.952], [8.598, 2.9, 24.425], [8.923, 6.067, 17.214], [4.165, 7.572, 18.398], [8.593, 5.341, 24.479], [6.845, 5.667, 22.663], [9.673, 1.832, 14.871], [6.85, 8.196, 22.465], [1.596, 8.149, 24.42], [6.849, 0.419, 22.662], [1.597, 10.59, 24.478], [3.488, 8.588, 20.293], [10.345, 4.195, 24.054], [0.623, 9.993, 15.056], [5.166, 9.634, 20.516], [5.026, 7.038, 20.775], [8.598, 1.532, 22.954], [10.344, 5.667, 22.665], [10.328, 4.642, 18.965], [4.911, 2.122, 17.391], [6.875, 7.05, 18.921], [9.307, 10.086, 15.323], [3.056, 5.147, 15.899], [8.78, 10.051, 13.575], [0.248, 3.874, 16.367], [1.126, 1.131, 16.928], [8.335, 3.432, 16.72], [9.92, 2.326, 16.802], [3.526, 3.406, 17.155], [10.148, 2.052, 18.723], [5.054, 9.43, 13.012], [8.61, 8.427, 15.624], [5.163, 4.551, 17.083], [4.887, 8.283, 16.805], [1.869, 0.967, 15.226], [3.371, 7.965, 15.609], [9.2, 4.941, 15.982], [8.507, 7.065, 20.892], [6.944, 4.507, 18.743], [3.282, 10.556, 15.365], [3.237, 4.919, 18.768], [-0.069, 9.98, 18.861], [6.404, 3.208, 16.972], [2.199, 6.634, 15.779]]}, "run_times": ["melt and quench of 2 cells with the learned potential PET-MAD, 64 runs (170 atoms): 3,708 to 6,446 s each on 4 vCPUs (AMD EPYC).", "r²SCAN relaxation, 128 runs (170 atoms): 111 to 1,023 s each on 16 vCPUs (AMD EPYC, Intel Xeon).", "HSE06 single point, 4 runs (170 atoms): 633 to 946 s each on 16 vCPUs (AMD EPYC, Intel Xeon)."]}